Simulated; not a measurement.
{"formula": "La2AuZn7", "space_group": "P-4m2", "property": "Bader charges", "method": {"name": "r²SCAN, with Bader's analysis of the density", "program": "our DFT code", "known_error": "In our tests on over 100 crystals, our DFT code's and VASP's mean charges of an element differed by 0.01 e in the median, and by about 0.3 e at most, in perchlorates, where our DFT code's match a calculation with all the electrons."}, "notes": ["Sites are numbered by element in the order of the structure's list, and are given only where an element's atoms differ by 0.05 e or more.", "A Bader charge is not an oxidation state: in a salt it's usually smaller, and in an alloy it also counts how the atoms share the space.", "Our own script averages the atoms' charges, and gives any maximum of the density on a bond between two like atoms of a non-metal or metalloid to those atoms.", "Electrons between the atoms, as in an electride, count as an atom's unless the density has a maximum there.", "The values leave out spin–orbit coupling."], "values": {"mean_charges_e": {"La": 1.54, "Au": -1.06, "Zn": -0.29}, "charges_of_unlike_sites_e": {"Zn1": -0.16, "Zn2": -0.3, "Zn3": -0.32, "Zn4": -0.46, "Zn5": -0.16}, "mean_basin_volumes_Å3": {"La": 23.0, "Au": 25.1, "Zn": 17.9}}, "structure": {"cell": {"a": 4.39, "c": 10.209}, "sites": [["La", "2g", 0, 0.5, 0.2522], ["Au", "1a", 0, 0, 0], ["Zn", "1b", 0.5, 0.5, 0], ["Zn", "1c", 0.5, 0.5, 0.5], ["Zn", "1d", 0, 0, 0.5], ["Zn", "2g", 0, 0.5, 0.6251], ["Zn", "2g", 0, 0.5, 0.8659]], "relaxed_in": "r²SCAN", "starting_structure": "a calculated one from the Alexandria database"}, "ground_state": {"method": "r²SCAN", "program": "our DFT code", "energy_above_hull_meV_per_atom": 33, "magnetic_order": "none"}, "run_times": {"this_property": ["Our DFT code, r²SCAN single point with Bader charges (10 atoms, 432 k-points): 43 s on 4 vCPUs (AMD EPYC)."]}}